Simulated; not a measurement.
{"formula": "C12H17NO4S", "space_group": "P2_1", "property": "refractive index and optical absorption", "method": {"name": "r²SCAN+rVV10 by independent particles, moved to HSE06's gap, without excitons, local fields, phonons or spin–orbit coupling", "program": "dft", "known_error": "In our tests on three crystals of molecules or rare-gas atoms the refractive index was 6 to 9% too high, partly because their relaxed cells are denser than the measured ones."}, "notes": ["Local fields, which are strong in a molecule or a molecular ion, would lower the index most along its bonds, and can halve the birefringence, though they hardly changed a carbonate's.", "The onsets rest on HSE06's gap, which is too narrow in such crystals, and leave out excitons, which lower a real edge and so take back much of that error, or reverse it. In our two tests, that gap lay 0.3 and 0.4 eV above the measured edge of absorption.", "Coordinates of k are in the reciprocal axes of the conventional cell.", "The remaining notes are on the crystal's structure and ground state.", "In a crystal of molecules, the gap in r²SCAN+rVV10 was typically 35 to 45% narrower than by G₀W₀ in our tests."], "caution": "The crystal's structure or ground state is in some doubt; see the notes after the results.", "values": {"refractive_index_at_long_wavelengths": 1.69, "electronic_permittivity": 2.85, "refractive_index_at_589_nm": 1.71, "refractive_index_at_589_nm_by_polarisation": {"along b": 1.64, "at 25° from c": 1.72, "at 23° from a": 1.78}, "birefringence_at_long_wavelengths": 0.126, "birefringence_at_589_nm": 0.139, "abbe_number": 36, "onset_of_direct_absorption_at_1_per_μm_eV": 5.28, "onset_above_band_gap_eV": 0.07, "onset_of_direct_absorption_at_10_per_μm_eV": 5.91, "direct_absorption_at_589_nm_per_μm": 0, "efficiency_of_an_ideal_solar_cell_0.5_μm_thick_by_direct_absorption_percent": 0.0}, "structure": {"cell": {"a": 8.489, "b": 7.83, "c": 9.426, "beta": 88.04}, "sites": [["C", "2a", -0.0256, 0, 0.3556], ["C", "2a", 0.0605, 0.9047, 0.2545], ["C", "2a", 0.0415, 0.0395, 0.4845], ["C", "2a", 0.1905, 0.56, 0.6716], ["C", "2a", 0.1729, 0.44, 0.132], ["C", "2a", 0.2126, 0.8508, 0.2816], ["C", "2a", 0.2667, 0.0985, 0.9854], ["C", "2a", 0.1933, 0.9845, 0.512], ["C", "2a", 0.3012, 0.4156, 0.7088], ["C", "2a", 0.2713, 0.2992, 0.1979], ["C", "2a", 0.2789, 0.8907, 0.4106], ["C", "2a", 0.3655, 0.1986, 0.0862], ["H", "2a", -0.0092, 0.3719, 0.8458], ["H", "2a", 0.0564, 0.0679, 0.9106], ["H", "2a", 0.0953, 0.777, 0.784], ["H", "2a", -0.0255, 0.1114, 0.5642], ["H", "2a", 0.236, 0.6263, 0.5772], ["H", "2a", 0.1806, 0.631, 0.8896], ["H", "2a", 0.1943, 0.2157, 0.2616], ["H", "2a", 0.2881, 0.7611, 0.789], ["H", "2a", 0.2776, 0.7757, 0.2026], ["H", "2a", 0.2601, 0.3515, 0.8057], ["H", "2a", 0.3063, 0.3235, 0.6222], ["H", "2a", 0.2435, 0.014, 0.6136], ["H", "2a", 0.42, 0.464, 0.724], ["H", "2a", 0.3962, 0.8459, 0.4333], ["H", "2a", 0.4396, 0.2863, 1.0227], ["H", "2a", 0.4451, 0.1083, 0.1348], ["H", "2a", 0.4871, 0.4855, 0.23], ["O", "2a", 0.0311, 0.456, 0.1787], ["O", "2a", 0.1187, 0.1453, 0.9821], ["O", "2a", 0.2374, 0.5305, 0.0382], ["O", "2a", 0.3237, 0.9839, 0.9113], ["N", "2a", 0.1872, 0.6895, 0.7896], ["S", "2a", 0.4003, 0.3958, 0.327]], "relaxed_in": "r²SCAN+rVV10", "starting_structure": "a measured one from the Crystallography Open Database"}, "ground_state": {"method": "r²SCAN+rVV10", "program": "dft", "energy_above_hull_meV_per_atom": 127, "magnetic_order": "none"}, "notes_on_the_results": {"notes": ["Every transition is moved up by 0.97 eV, which makes the least direct gap 5.27 eV, as in HSE06. The band gap in HSE06 is 5.21 eV, and without phonons nothing is absorbed between the two.", "The transition across r²SCAN+rVV10's least direct gap, at a point near k = (0.43, 0, 0.42), is weak: its Kane energy 2|p|²/m is 0.05 eV, as a mean over polarisations. The first transition at that point whose mean Kane energy is 1 eV or more lies 0.85 eV higher.", "Some polarisation reaches 1 per μm at 5.27 eV, and at 5.38 eV all of them do, a spread of 0.11 eV. The first polarisation lies at 8° from a and the last at 4° from c, 77° apart.", "Up to 12 eV, the mean ε₂, smoothed by 0.1 eV, has peaks of 0.42 at 5.5 eV, 6.1 at 6.2 eV, 1.3 at 7.2 eV and 2.1 at 8.0 eV.", "The remaining notes are on the crystal's structure and ground state.", "The crystal's relaxation moved far from the starting structure.", "Its volume ends 10% smaller and its cell's a ends 6% shorter than in the measured structure from which it began. The calculation leaves out thermal and zero-point expansion."]}, "run_times": {"this_property": ["HSE06 single point with band energies (70 atoms, 8 k-points, bands at 5 k-points): 28 s on 16 vCPUs (AMD EPYC).", "r²SCAN+rVV10 single point with independent-particle optics (70 atoms, 36 k-points, 18-point k-mesh for the optics, 259 bands, k·p interpolation between the k-points): 78 s on 16 vCPUs (Intel Xeon).", "r²SCAN+rVV10 single point with independent-particle optics (70 atoms, 36 k-points, 1 k-point for the optics, 102 empty bands): 60 s on 16 vCPUs (Intel Xeon).", "Together these used 44 vCPU-minutes."]}}